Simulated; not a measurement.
{"formula": "RbBaPO4", "space_group": "Pnma", "property": "band gap", "method": {"name": "HSE06, without phonons or spin–orbit coupling, but for the values that name the coupling", "program": "dft"}, "structure": {"cell": {"a": 7.832, "b": 5.734, "c": 10.082}, "sites": [["Rb", "4c", 0.1562, 0.25, 0.0872], ["Ba", "4c", 0.4946, 0.25, 0.8067], ["P", "4c", 0.2319, 0.25, 0.4158], ["O", "4c", 0.0342, 0.25, 0.4168], ["O", "4c", 0.2994, 0.25, 0.5606], ["O", "8d", 0.2042, 0.5285, 0.8436]], "relaxed_in": "r²SCAN", "starting_structure": "a calculated one from the Materials Project"}, "values": {"band_gap_eV": 6.97, "gap_type": "direct", "valence_top_at": "Γ", "conduction_bottom_at": "Γ", "least_direct_gap_eV": 6.97, "band_gap_with_spin_orbit_eV": 6.98}, "ground_state": {"method": "r²SCAN", "program": "dft", "energy_above_hull_meV_per_atom": 0, "band_gap_eV": 5.98, "magnetic_order": "none"}, "notes_on_the_results": {"notes": ["The gap with spin–orbit coupling is HSE06's, plus the 0.01 eV that the coupling adds to the gap in r²SCAN on this structure."], "on_the_method": {"known_error": "In our tests on 19 crystals other than halides to which it gave over 6 eV, HSE06 missed the measured gap, mostly an edge of absorption, by 0.65 eV on average, and was usually too narrow."}}, "run_times": {"this_property": ["HSE06 single point with band energies (28 atoms, 18 k-points, bands at 7 k-points): 38 s on 16 vCPUs (AMD EPYC).", "r²SCAN+SOC single point with band energies (28 atoms, 24 k-points, with a search for the band edges over many further k-points): 31 s on 16 vCPUs (AMD EPYC).", "Together these used 18 vCPU-minutes.", "Of these, the runs added for a study of the band edges with spin–orbit coupling (methods run: r²SCAN+SOC) used 8.3 vCPU-minutes.", "A calculation may also rest on runs that weren't added for it."]}}